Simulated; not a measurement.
{"formula": "TlAgTeBr6", "space_group": "P312", "property": "spin–orbit splittings at the band edges", "method": {"name": "r²SCAN with spin–orbit coupling", "program": "dft", "known_error": "In our tests on 11 semiconductors with no atom heavier than tellurium, r²SCAN's split-off energies were typically 5% under the measured ones (in Carrier and Wei, arXiv:cond-mat/0403409), while its gaps are usually too narrow, and its spin splittings have had only one test against measurement (Sakano et al., arXiv:1205.3005)."}, "notes": ["The bands, and so the gap, were made self-consistent with spin–orbit coupling, with no atom moved.", "Coordinates of k are in the reciprocal axes of the conventional cell.", "The remaining notes are on the crystal's structure and ground state.", "r²SCAN+rVV10 puts Cu's and Ag's filled d levels too high, so such a compound's gap is typically 1 to 2 eV too narrow, and can close.", "With spin–orbit coupling a gap in r²SCAN+rVV10 is usually too narrow, so it needn't be nearer the real one than the gap without."], "structure": {"cell": {"a": 7.208, "c": 6.873}, "sites": [["Tl", "1a", 0, 0, 0], ["Ag", "1d", "1/3", "2/3", 0.5], ["Te", "1f", "2/3", "1/3", 0.5], ["Br", "6l", 0.3733, 0.0128, 0.7309]], "relaxed_in": "r²SCAN+rVV10", "starting_structure": "a calculated one from the Alexandria database"}, "values": {"r²SCAN_gap_without_the_coupling_eV": 1.73, "r²SCAN_gap_with_the_coupling_eV": 1.39, "valence_top_at": "near k = (0.67, −0.33, 0.15)", "conduction_bottom_at": "near k = (0.04, 0.04, 0.5)", "valence_spin_splitting_meV": 55, "conduction_spin_splitting_meV": 61, "conduction_spin_splitting_coefficient_α_eV_Å": 0.41}, "ground_state": {"method": "r²SCAN+rVV10", "program": "dft", "energy_above_hull_meV_per_atom": 51, "magnetic_order": "none"}, "notes_on_the_results": {"notes": ["Without the coupling, neither edge is a threefold level that lies clear of the other bands, so no split-off energy is given.", "Spins at the valence edge: the band's two branches lie 55 meV apart, with their spins along [0 0 1]. The edge is a valley away from the k-points at which time reversal makes them meet, so it has no linear coefficient. Of such points the band comes nearest to the edge at M, 215 meV lower, near which its branches part by 2αk, with α of 0.26 eV Å roughly along [0 2 −1], 0.17 along [2 1 0], and next to nothing at right angles to both.", "Spins at the conduction edge: the band's two branches lie 61 meV apart. The edge lies 0.073 Å⁻¹ from A, where time reversal makes them meet, and 12 meV lower than the band there. Near A they part by 2αk, with a linear coefficient α of 0.41 eV Å across [0 0 1] and 0.35 along it. The spins keep mostly to one axis, along [0 0 1]. Their component along it makes up 99% of their squared length, with each direction of k weighted by its splitting squared. But the spin–orbit field that splits the branches keeps less to one axis than the spins do, since they follow it more fully along some axes than along others. The field's share, which is the largest α² over the sum of α² along α's three principal axes, is 37%, and counts as the overall share. Rashba's pattern makes up 0% of the spins' squared length, with the same weights."]}, "run_times": {"this_property": ["r²SCAN single point, 2 runs (9 atoms): 11 s (4×4×4 k-mesh) and 30 s (150 k-points) on 4 vCPUs (Intel Xeon).", "r²SCAN single point with band energies, 3 runs (9 atoms, 4×4×4 k-mesh): from 17 s (bands at 27 k-points) to 28 s (bands at 54 k-points) on 4 vCPUs (Intel Xeon), summing to 73 s.", "r²SCAN+SOC single point with band energies (9 atoms, 4×4×4 k-mesh, with a search for the band edges over many further k-points): 34 s on 16 vCPUs (Intel Xeon).", "Together these used 17 vCPU-minutes."]}}